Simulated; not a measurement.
{"formula": "Cu2MnGaTe4", "space_group": "I-42m", "property": "relaxed structure and formation energy", "method": {"name": "r²SCAN+rVV10", "program": "dft", "known_error": "On compounds with a large volume per atom in our tests, it missed measured formation enthalpies by 0.06 eV per atom and volumes by 1.7% on average. Its competing phases and elements may have used any of our builds. Put on one zero, their energies agreed within 0.13 meV per atom in nine of ten, but about one magnetic run in fifty ended in another state."}, "notes": ["A learned potential took the relaxation's first steps, and DFT finished it. No distortion of lower symmetry was looked for, except any that an order of spins or orbitals brings, so the crystal may be unstable against one.", "The values with spin–orbit coupling rest on a further run, with no atom moved and the spins started along c. All the others leave it out.", "The hull is built from a list of measured and predicted phases of these elements, in the same method. Most of those were relaxed by a learned potential and then loosely by DFT, which in a few left the potential's cell as it was.", "In our tests the cohesive energies of 22 transition metals missed by 0.4 eV per atom on average, and a compound carries its elements' errors in proportion.", "The states at the Fermi level are averaged over about 0.1 eV.", "Our list of phases has no other structure of this formula, so none was compared.", "r²SCAN+rVV10 can give a metal moments that are too large, or that the real one lacks, and can choose the wrong order."], "structure": {"cell": {"a": 6.022, "c": 11.95}, "sites": [["Cu", "4d", 0, 0.5, 0.25], ["Mn", "2a", 0, 0, 0], ["Ga", "2b", 0, 0, 0.5], ["Te", "8i", 0.2531, 0.2531, 0.1323]], "relaxed_in": "r²SCAN+rVV10", "before_relaxation": {"source": "a calculated one from the Alexandria database", "space_group": "I-42m", "cell": {"a": 6.089, "c": 12.062}, "sites": [["Cu", "4d", 0, 0.5, 0.25], ["Mn", "2a", 0, 0, 0], ["Ga", "2b", 0, 0, 0.5], ["Te", "8i", 0.2494, 0.2494, 0.1315]]}}, "values": {"formation_energy_eV_per_atom": -0.296, "energy_above_hull_meV_per_atom": 29, "cohesive_energy_eV_per_atom": 3.39, "band_gap_eV": 0.0, "states_at_fermi_level_per_eV_per_atom": 0.35, "unenhanced_sommerfeld_coefficient_mJ_per_K2_per_mol_of_atoms": 0.82, "density_g_per_cm3": 5.84, "volume_Å3_per_atom": 27.09, "magnetic_order": "ferromagnetic", "kind_of_order_is_decided_in_this_method": true, "net_moment_μB_per_formula_unit": 4.0, "formation_energy_with_spin_orbit_eV_per_atom": -0.291, "band_gap_with_spin_orbit_eV": 0.0, "states_at_fermi_level_with_spin_orbit_per_eV_per_atom": 0.36, "dimensions_of_bonding": 3, "is_polar": false, "nearest_neighbours_Å": {"Cu–Te": 2.55, "Ga–Te": 2.63, "Mn–Te": 2.67}, "neighbours": {"Cu": "4 Te at 2.55 Å [CuTe₄ tetrahedron]", "Mn": "4 Te at 2.67 Å [MnTe₄ tetrahedron]", "Ga": "4 Te at 2.63 Å [GaTe₄ tetrahedron]", "Te": "2 Cu at 2.55 Å, 1 Ga at 2.63 Å and 1 Mn at 2.67 Å"}, "lowest_mixture_of_other_formulas": [{"formula": "CuGaTe2", "space_group": "I-42d", "share_of_atoms": 0.5, "formation_energy_eV_per_atom": -0.32, "structure_is_from": "the Materials Project"}, {"formula": "CuMn2Te4", "space_group": "Fd-3m", "share_of_atoms": 0.263, "formation_energy_eV_per_atom": -0.376, "structure_is_by_analogy": true}, {"formula": "Cu7Te4", "space_group": "P-3m1", "share_of_atoms": 0.138, "formation_energy_eV_per_atom": -0.071, "structure_is_from": "OQMD"}, {"formula": "MnTe", "space_group": "P4/nmm", "share_of_atoms": 0.1, "formation_energy_eV_per_atom": -0.568, "structure_is_from": "our own calculations"}], "energy_above_that_mixture_meV_per_atom": 29}, "notes_on_the_results": {"notes": ["Through its 4 Te, Cu shares corners with 4 Cu (Cu–Te–Cu 113°), 4 Mn and 4 Ga. Through its 4 Te, Mn shares corners with 8 Cu and 4 Ga. Through its 4 Te, Ga shares corners with 8 Cu and 4 Mn.", "The formation energy is relative to fcc Cu, antiferromagnetic δ-Mn (lower in r²SCAN+rVV10 than its usual form), α-Ga and trigonal Te.", "The MnTe in the mixture lies 12 meV per atom below its usual form, which is in space group P6_3/mmc (COD 1537607)."]}, "run_times": {"relaxation_and_ground_state": ["The learned potential PET-OMat, first guess at the structure, which DFT may not use (8 atoms): 6 s on 4 vCPUs (AMD EPYC).", "r²SCAN+rVV10 single point, 6 runs (8 atoms, spin-polarised): from 15 s (75 k-points) to 25 s (5×5×5 k-mesh, light settings) on 4 vCPUs (AMD EPYC), summing to 2.0 min.", "r²SCAN+rVV10 single point, 9 runs (spin-polarised): from 14 s (8 atoms, 8×8×8 k-mesh, light settings) to 2.4 min (32 atoms, 128 k-points) on 16 vCPUs (AMD EPYC), summing to 7.0 min.", "r²SCAN+rVV10 relaxation, 5 runs (spin-polarised): from 24 s (8 atoms, 200 k-points, 5 steps) to 1.7 min (32 atoms, 48 k-points, 4 steps) on 16 vCPUs (AMD EPYC), summing to 4.8 min.", "r²SCAN+rVV10 single point with band energies, 2 runs (8 atoms, 432 k-points, spin-polarised): 14 s (bands at 17 k-points) and 27 s (bands at 112 k-points) on 16 vCPUs (AMD EPYC).", "r²SCAN+rVV10 single point with density of states (8 atoms, 5×5×5 k-mesh, 10×10×10 k-mesh for the density of states, spin-polarised): 19 s on 16 vCPUs (AMD EPYC).", "r²SCAN+rVV10+SOC single point with density of states (8 atoms, 5×5×5 k-mesh, 10×10×10 k-mesh for the density of states): 4.1 min on 16 vCPUs (AMD EPYC).", "Together these used 4.7 vCPU-hours."]}}